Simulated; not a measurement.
{"formula": "MnZn5", "space_group": "Cmmm", "property": "relaxed structure and formation energy", "method": {"name": "r²SCAN", "program": "dft", "known_error": "On magnetic metals in our tests, it missed measured formation enthalpies by 0.08 eV per atom and volumes by 2% on average. Its competing phases and elements may have used one too. Put on one zero, their energies agreed within 0.13 meV per atom in nine of ten, but about one magnetic run in fifty ended in another state."}, "notes": ["A learned potential took the relaxation's first steps, and DFT finished it. No distortion of lower symmetry was looked for, except any that an order of spins or orbitals brings, so the crystal may be unstable against one.", "The hull is built from a list of measured and predicted phases of these elements, in the same method. Most of those were relaxed by a learned potential and then loosely by DFT, which in a few left the potential's cell as it was.", "In our tests the cohesive energies of 22 transition metals missed by 0.4 eV per atom on average, and a compound carries its elements' errors in proportion.", "The states at the Fermi level are averaged over about 0.1 eV.", "A label such as Zn1 counts that element's sites, in the structure's order.", "The formation energy is relative to antiferromagnetic δ-Mn (lower in r²SCAN than its usual form) and hcp Zn.", "Our list of phases has no other structure of this formula, so none was compared.", "A non-collinear magnetic order, of which none was calculated, may be lower.", "r²SCAN can give a metal moments that are too large, or that the real one lacks, and can choose the wrong order."], "caution": "Some of these results are doubtful; see the notes after them.", "structure": {"cell": {"a": 3.804, "b": 11.488, "c": 3.83}, "sites": [["Mn", "2a", 0, 0, 0], ["Zn", "2c", 0.5, 0, 0.5], ["Zn", "4i", 0, 0.3305, 0], ["Zn", "4j", 0, 0.1644, 0.5]], "relaxed_in": "r²SCAN", "before_relaxation": {"source": "a calculated one from the Alexandria database", "space_group": "Cmmm", "cell": {"a": 3.851, "b": 11.466, "c": 3.874}, "sites": [["Mn", "2a", 0, 0, 0], ["Zn", "2c", 0.5, 0, 0.5], ["Zn", "4i", 0, 0.3324, 0], ["Zn", "4j", 0, 0.1625, 0.5]]}}, "values": {"formation_energy_eV_per_atom": -0.06, "energy_above_hull_meV_per_atom": 8, "cohesive_energy_eV_per_atom": 1.82, "band_gap_eV": 0.0, "states_at_fermi_level_per_eV_per_atom": 0.3, "unenhanced_sommerfeld_coefficient_mJ_per_K2_per_mol_of_atoms": 0.7, "density_g_per_cm3": 7.57, "volume_Å3_per_atom": 13.95, "magnetic_order": "antiferromagnetic", "kind_of_order_is_decided_in_this_method": true, "net_moment_μB_per_formula_unit": 0.0, "dimensions_of_bonding": 3, "is_polar": false, "nearest_neighbours_Å": {"Zn–Zn": 2.65, "Mn–Zn": 2.69}, "neighbours": {"Mn": "12 Zn (4 at 2.69, 4 at 2.70 and 4 at 2.72 Å) [cuboctahedron]", "Zn1": "8 Zn (4 at 2.68 and 4 at 2.73 Å) and 4 Mn at 2.70 Å [cuboctahedron]", "Zn2": "10 Zn (2 at 2.65, 6 at 2.70 and 2 at 2.73 Å) and 2 Mn at 2.72 Å [cuboctahedron]", "Zn3": "10 Zn (2 at 2.68, 6 at 2.70 and 2 at 2.74 Å) and 2 Mn at 2.69 Å [cuboctahedron]"}, "shortest_distances_of_other_pairs_Å": {"Mn–Mn": 3.8}, "lowest_mixture_of_other_formulas": [{"formula": "MnZn3", "space_group": "Pm-3m", "share_of_atoms": 0.667, "formation_energy_eV_per_atom": -0.101, "structure_is_from": "the Materials Project"}, {"formula": "Zn", "share_of_atoms": 0.333}], "energy_above_that_mixture_meV_per_atom": 8}, "notes_on_the_results": {"notes": ["The relaxed crystal is itself among the listed phases, one from Alexandria.", "Against the structure on which the magnetic orders were first compared, the lowest one's relaxation strains the crystal by up to 1.3%.", "Its electrons could fill whole bands, but these overlap the next by at least 1.84 eV."]}, "run_times": {"relaxation_and_ground_state": ["The learned potential PET-OMat, first guess at the structure, which DFT may not use (6 atoms): 10 s on 4 vCPUs (AMD EPYC).", "r²SCAN single point, 8 runs (6 atoms, spin-polarised): from 7 s (120 k-points) to 25 s (1,080 k-points) on 4 vCPUs (AMD EPYC), summing to 2.2 min.", "r²SCAN single point, 8 runs (spin-polarised): from 6 s (12 atoms, 300 k-points, light settings) to 21 s (24 atoms, 140 k-points, light settings) on 16 vCPUs (AMD EPYC), summing to 97 s.", "r²SCAN relaxation, 7 runs (spin-polarised): from 12 s (12 atoms, 240 k-points, 5 steps) to 22 s (12 atoms, 540 k-points, 4 steps) on 16 vCPUs (AMD EPYC), summing to 1.9 min.", "r²SCAN single point with band energies (12 atoms, 540 k-points, bands at 204 k-points, spin-polarised): 30 s on 16 vCPUs (AMD EPYC).", "Together these used 73 vCPU-minutes."]}}